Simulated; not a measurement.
{"formula": "SrCo3Si2", "space_group": "P6/mmm", "property": "plasma frequency and Fermi velocity", "method": {"name": "r²SCAN", "program": "The DFT code and BoltzTraP2 26.3.1", "known_error": "In our tests on 28 metals, its plasma frequencies missed the measured ones by 13% in the median and were mostly too high, most of all in the magnets Fe and FeSn, at 1.7 and 2.6 times the measured."}, "notes": ["BoltzTraP2 interpolated the bands from 3192 irreducible k-points. The sums over the Fermi surface are at 300 K, without spin–orbit coupling. The plasma frequency is Drude's, unscreened. All electrons are taken to have one mean free path λ, which isn't calculated. Correlations that make electrons heavier are left out.", "The remaining notes are on the crystal's structure and ground state.", "r²SCAN puts the magnetic metals Cr, Fe and Co too low in energy beside many of their compounds, so one that has been made can seem unstable, most of all where that element is among its competing phases."], "caution": "The crystal's structure or ground state is in some doubt; see the notes after the results.", "structure": {"cell": {"a": 5.429, "c": 3.358}, "sites": [["Sr", "1a", 0, 0, 0], ["Co", "3g", 0.5, 0, 0.5], ["Si", "2c", "1/3", "2/3", 0]], "relaxed_in": "r²SCAN", "starting_structure": "a calculated one from the Alexandria database"}, "values": {"plasma_frequency_eV": 4.05, "rms_fermi_velocity_1e5_m_per_s": 4.31, "resistivity_times_mean_free_path_1e-16_ohm_m2": 13.9, "lowest_plasma_frequency_eV": 2.3, "highest_plasma_frequency_eV": 6.22, "resistivity_times_mean_free_path_along_best_axis_1e-16_ohm_m2": 6.42, "resistivity_times_mean_free_path_along_worst_axis_1e-16_ohm_m2": 33.4}, "ground_state": {"method": "r²SCAN", "program": "dft", "energy_above_hull_meV_per_atom": 119, "magnetic_order": "none", "kind_of_order_is_decided_in_this_method": false}, "notes_on_the_results": {"notes": ["The plasma frequency is 2.30 eV in the ab plane and 6.22 along c, with a root mean square of 4.05. On their own k-mesh, these sums have 0.48 states per eV and atom at the Fermi level.", "The resistivity times λ is 33.4 × 10⁻¹⁶ Ω m² in the ab plane and 6.42 along c, with a harmonic mean of 13.9.", "The remaining notes are on the crystal's structure and ground state.", "The magnetic order is undecided, since the lowest states are too close to rank with confidence."]}, "run_times": {"this_property": ["r²SCAN single point with band energies, 6 runs (6 atoms, 588 k-points): from 9 s (bands at 209 k-points) to 22 s (bands at 320 k-points) on 4 vCPUs (AMD EPYC), summing to 1.7 min.", "r²SCAN single point with band energies, 4 runs (6 atoms, 588 k-points): from 8 s (bands at 1,220 k-points) to 11 s (bands at 1,596 k-points) on 16 vCPUs (AMD EPYC), summing to 38 s.", "BoltzTraP2, band interpolation and Boltzmann transport, 4 runs (6 atoms, 6 bands): from 6 s (96 irreducible k-points) to 19 s (1,220 irreducible k-points) on 4 vCPUs (AMD EPYC), summing to 38 s.", "BoltzTraP2, band interpolation and Boltzmann transport (6 atoms, 6 bands, 3,192 irreducible k-points): 1.8 min on 32 vCPUs (AMD EPYC).", "Together these used 77 vCPU-minutes."]}}